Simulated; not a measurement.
{"formula": "Co4SnSe8", "space_group": "F-43m", "property": "Mössbauer parameters", "of": {"nucleus": "119Sn"}, "method": {"name": "r²SCAN", "program": "dft", "known_error": "In our tests its isomer shifts missed 27 measured ones by 0.12 mm/s on average, and its splittings were typically a quarter off, and too large for tin(II)."}, "notes": ["The parameters are for atoms at rest. Velocities are for the γ ray of 23.87 keV.", "The isomer shift is against CaSnO₃ or SnO₂, from the density at the nucleus by a straight line that is fitted to the measured shifts of 27 sites. How well it ranks similar crystals hasn't been tested.", "The values leave out spin–orbit coupling.", "The remaining notes are on the crystal's structure and ground state.", "With spin–orbit coupling a gap in r²SCAN is usually too narrow, so it needn't be nearer the real one than the gap without."], "values": {"sites": {"Sn": {"isomer_shift_mm_per_s": 1.95, "quadrupole_splitting_mm_per_s": 0}}}, "structure": {"cell": {"a": 10.283}, "sites": [["Co", "16e", 0.3809, 0.3809, 0.3809], ["Sn", "4a", 0, 0, 0], ["Se", "16e", 0.1432, 0.1432, 0.1432], ["Se", "16e", 0.6081, 0.6081, 0.6081]], "relaxed_in": "r²SCAN", "starting_structure": "a calculated one from the Alexandria database"}, "ground_state": {"method": "r²SCAN", "program": "dft", "energy_above_hull_meV_per_atom": 32, "magnetic_order": "none"}, "notes_on_the_results": {"notes": ["By Löwdin's projections, Sn's valence shell holds 1.35 s and 2.03 p electrons. These counts move charge from anions to cations, so they compare only between sites with like neighbours, and to about 0.03 electron. In a few test crystals an s electron was worth about +3.6 mm/s of shift, and a p electron −0.4.", "The remaining notes are on the crystal's structure and ground state.", "At its size, the gap in r²SCAN is typically 20 to 40% too narrow, by our tests, and can be under half the real one."]}, "run_times": {"this_property": ["r²SCAN single point with electric field gradients (13 atoms, 5×5×5 k-mesh): 16 s on 4 vCPUs (AMD EPYC).", "r²SCAN single point (13 atoms, 5×5×5 k-mesh): 20 s on 4 vCPUs (AMD EPYC).", "Together these used 2.4 vCPU-minutes."]}}